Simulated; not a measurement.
{"formula": "La3Ni", "space_group": "Pnma", "property": "relaxed structure and ground state", "method": {"name": "MS2", "program": "VASP 6.6.1", "in_general": "The crystal is relaxed with density functional theory in VASP, a plane-wave PAW code, using MS2, a meta-GGA functional, with spin. DFT starts from a learned potential's guess (PET-MAD or PET-OMat) where that lies near the starting structure, and from the starting structure too where the guess goes far. A few collinear magnetic orders are tried wherever a moment survives, and the relaxation keeps the starting symmetry unless such an order lowers it. All this is at 0 K, for perfectly ordered crystals, without zero-point energy, spin–orbit coupling, a Hubbard U or long-range dispersion forces. VASP gives the energies, forces and stresses, and our own optimiser moves the atoms and the cell, with the stress corrected for the finite cutoff. In our tests, runs on one structure settled in states up to 0.17 eV per atom apart, and volumes were up to 8% too small."}, "structure": {"cell": {"a": 7.063, "b": 10.091, "c": 6.526}, "sites": [["La", "4c", 0.0364, 0.25, 0.1443], ["La", "8d", 0.165, 0.0673, 0.6731], ["Ni", "4c", 0.3793, 0.25, 0.926]], "relaxed_in": "MS2", "starting_structure": "a calculated one from the Materials Project", "before_relaxation": {"space_group": "Pnma", "cell": {"a": 7.111, "b": 10.253, "c": 6.682}, "sites": [["La", "4c", 0.0423, 0.25, 0.1447], ["La", "8d", 0.1628, 0.0697, 0.6754], ["Ni", "4c", 0.3789, 0.25, 0.9331]]}}, "values": {"volume_Å3_per_atom": 29.07, "density_g_per_cm3": 6.79, "formation_energy_eV_per_atom": -0.131, "band_gap_eV": 0.0, "magnetic_order": "none"}, "notes_on_the_results": {"notes": ["Relaxed La₃Ni: space group Pnma, 16 atoms in the primitive cell, 29.07 Å³ per atom, 6.79 g/cm³", "Neighbours: La1 has 2 Ni at 2.81 and 3.02 Å (142° apart) and 12 La at 3.70 to 4.02 Å [1 more Ni at 3.88 Å]. La2 has 3 Ni (1 at 2.81, 1 at 2.90 and 1 at 3.60 Å, the nearest two 95° apart) and 11 La at 3.52 to 4.02 Å. Ni has 8 La (6 at 2.81 to 3.02 and 2 at 3.60 Å).", "Formation energy: −0.131 eV per atom, from double hcp La (space group P6_3/mmc) and ferromagnetic fcc Ni (space group Fm-3m).", "Magnetism: no moments. No lower state came from starting with parallel or opposed spins.", "Band gap (MS2): none, so it is a metal. The density of states at the Fermi level, averaged over about 0.1 eV, is 1.03 per eV per atom."]}, "run_times": {"this_calculation": ["VASP, MS2 single point, 19 runs (16 atoms): from 12 min (72 k-points, light settings) to 2.1 h (96 k-points) on 16 vCPUs, summing to 15 h.", "The learned potential PET-OMat, finite-difference Hessian to precondition DFT's relaxation, 2 runs (16 atoms): 9 to 10 s each on 4 vCPUs (AMD EPYC).", "VASP, MS2 relaxation, 2 runs (16 atoms): 65 min (96 k-points, 3 steps) and 1.9 h (54 k-points, 10 steps) on 16 vCPUs.", "VASP, MS2 single point with band energies (16 atoms, 96 k-points, bands at 72 k-points): 64 min on 16 vCPUs (AMD EPYC).", "Together these used 310 vCPU-hours."]}}